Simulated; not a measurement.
{"material": "amorphous SiO₂/largely crystalline HfO₂ with an oxide layer of 75% Ga and 25% Be", "family": "dipole layers between amorphous silica and largely crystalline hafnia", "design": {"dopant": "Be", "codopant": "Ga", "share": 75}, "added_cations_1e14_per_cm2": {"Be": 1.81, "Ga": 5.44}, "method": "Learned potentials made this structure. NEP89 quenched the two films, and PET-MAD relaxed them, and then, with every mass set to 25 u, melted the middle of the stack at 5000 K, held it at 3200 K for 4.5 ps, cooled it to 1400 K in 9 ps and then to 100 K, and relaxed it. r²SCAN at 500 eV (PAW, Γ point, dipole correction) then relaxed it for up to 12 steps, towards 0.12 eV/Å. Atoms tagged 0 stayed where the potentials put them, and those tagged 2 moved as one body. The undoped stacks' and crystalline oxides' values were calculated beforehand in the DFT code, with the same PAW files. A threshold shift is the vacuum step of a blank, which is the same stack with a layer of HfO₂, less this stack's.", "check_against_measurements": "This method missed its check: for six elements, differences between mean shifts were 0.32 V off, where 0.25 was allowed and predicting no change gives 0.44. That supports a large change's direction, and not its size. The other quantities are unchecked. No measured shift was compared for Be. No measured shift was compared for Ga.", "limits": "There is no silicon channel, gate metal or fixed charge, and the layer was put at the interface by hand. The potentials have no explicit long-range electrostatics. PET-MAD's energies favour large dipoles more than r²SCAN's do, so it probably exaggerates differences between layers. The slab's free faces can set its gap. The melt's height is fixed by an assumed volume for each oxide, which the added thickness mostly repeats.", "note": "This is one small glass. Its step scatters from glass to glass by 0.6 to 1.2 V, depending on the layer, so only the mean of many is a prediction. A state's shares are as the DFT code divides it among the atoms, and another division would give other shares.", "zero_of_the_shifts": "The blank only adds HfO₂ to HfO₂, which should shift nothing, yet its vacuum step lies 0.26 ± 0.05 V from that of the stack with no layer, for an unknown cause. So the zero of these shifts is unsure by about that much, and those from the blank were mostly more negative than the measured ones.", "threshold_shift_of_all_cells_V": {"mean": 0.163, "standard_error": 0.08, "cells": 128, "mean_from_the_stack_with_no_layer": 0.428}, "r2SCAN": {"vacuum_step_hafnia_less_silica_eV": -2.283, "slab_gap_eV": 4.053, "highest_filled_state_shares": {"Si": 0.02, "O": 0.95, "Hf": 0.01, "Ga": 0.01, "Be": 0.01}, "lowest_empty_state_shares": {"Si": 0.0, "O": 0.42, "Hf": 0.56, "Ga": 0.02, "Be": 0.0}, "threshold_shift_V": 1.016, "largest_force_left_eV_per_angstrom": 0.102, "dopants": {"Be": {"effective_coordination_number": 3.28, "oxygen_bond_angstrom": 1.583, "share_of_its_oxygens_on_Si": 0.86, "share_of_its_oxygens_on_Hf": 0.29}, "Ga": {"effective_coordination_number": 4.05, "oxygen_bond_angstrom": 1.866, "share_of_its_oxygens_on_Si": 0.41, "share_of_its_oxygens_on_Hf": 0.64}}, "Si_O_Si_bridges": 40, "oxygens_on_one_Si": 17, "O_O_bonds": 0}, "structure_from_the_learned_potentials": {"cell_angstrom": [10.5, 10.5, 28.0], "elements": "Si O Si O O O O O O Si O O Si O O O Si O O O Si O O O Si O O O O O Si O Si Si Si Si Si Si O O O O O Si Si O O O Si O O Si O Si Si O O Si O Si O O O O Si O O O O O Si O O O O Hf O O O O Hf O O Hf O Hf Hf O O O O O Hf O Hf O Hf O Hf Hf Hf O Hf O Hf O Hf O Hf O O Hf O O Hf O Hf O O O O O O Hf Hf Hf Hf O O O O Hf O O O O O O O O O Hf O O Ga O O O Ga Ga O O Ga O Be Ga Ga O Be O O O O", "tags": "1101011001111011100000001111101011110001110010010010100110011011100100011222211212221212111121121112121222112221121122111211122112222222111122121111111111111111111", "positions_angstrom": [[9.265, 1.321, 15.334], [6.267, 0.033, 14.724], [9.562, 9.841, 6.351], [9.448, 10.434, 14.443], [8.583, 8.67, 5.743], [2.549, 5.902, 14.781], [1.488, 1.603, 12.049], [3.155, 3.699, 7.907], [9.185, 4.072, 5.647], [4.039, 6.041, 11.189], [2.39, 0.599, 9.634], [0.32, 5.374, 13.272], [7.676, 8.426, 9.523], [2.905, 9.26, 7.639], [3.876, 9.066, 10.091], [6.147, 2.991, 10.196], [2.595, 9.551, 9.264], [1.441, 1.63, 7.342], [7.373, 2.01, 5.826], [2.531, 6.176, 7.356], [7.741, 3.559, 6.278], [5.068, 5.57, 7.636], [2.299, 7.861, 5.416], [6.284, 1.317, 8.098], [2.169, 1.865, 10.613], [1.337, 2.903, 9.659], [6.461, 9.268, 10.212], [3.635, 2.488, 10.82], [5.098, 2.397, 15.454], [8.574, 0.166, 7.368], [4.281, 2.181, 14.076], [7.752, 3.458, 7.933], [5.148, 8.778, 11.03], [7.158, 2.359, 9.066], [4.998, 3.145, 11.329], [8.69, 6.808, 11.747], [7.122, 0.737, 6.841], [2.515, 6.272, 5.739], [0.587, 4.054, 7.362], [9.888, 10.391, 11.426], [8.418, 7.776, 13.061], [3.456, 5.691, 9.717], [2.121, 0.061, 5.438], [1.067, 1.28, 5.773], [4.951, 9.884, 14.06], [4.037, 5.784, 5.262], [10.129, 0.573, 5.439], [1.266, 8.859, 9.936], [3.575, 5.255, 8.191], [0.416, 9.106, 6.863], [4.786, 4.7, 11.679], [7.108, 8.424, 6.442], [8.289, 5.315, 12.195], [5.492, 5.781, 6.076], [1.964, 9.177, 6.313], [7.86, 7.085, 10.4], [5.274, 2.482, 12.807], [1.657, 3.068, 8.078], [7.347, 8.009, 8.002], [2.452, 4.388, 15.241], [9.026, 9.291, 9.639], [6.373, 9.893, 6.283], [5.19, 7.172, 11.187], [2.803, 6.57, 12.076], [0.204, 8.907, 11.162], [0.985, 2.749, 5.064], [1.237, 5.369, 5.191], [8.314, 1.573, 9.844], [6.233, 7.219, 5.81], [6.572, 4.59, 5.75], [0.334, 4.105, 5.761], [9.986, 2.179, 14.099], [3.852, 9.51, 18.709], [2.431, 8.192, 21.115], [0.668, 3.259, 22.93], [4.18, 7.078, 21.402], [5.926, 5.672, 20.916], [2.509, 7.162, 17.405], [4.217, 1.514, 19.281], [7.684, 0.452, 22.867], [5.834, 10.455, 18.841], [4.176, 3.263, 22.929], [0.674, 0.45, 22.873], [4.174, 1.828, 21.404], [9.448, 3.628, 17.517], [0.68, 7.076, 21.409], [9.509, 5.222, 18.86], [7.672, 3.261, 22.926], [7.896, 1.568, 19.024], [9.387, 6.621, 17.437], [0.698, 6.781, 19.235], [5.726, 5.798, 14.112], [9.422, 4.411, 22.504], [0.841, 9.55, 18.485], [5.942, 5.315, 18.804], [2.418, 0.415, 20.919], [9.461, 0.208, 18.628], [4.242, 6.786, 19.333], [0.845, 2.867, 17.397], [2.422, 4.41, 22.504], [0.543, 7.84, 17.403], [5.924, 2.943, 21.109], [9.055, 8.488, 14.761], [4.172, 5.702, 22.87], [0.67, 1.825, 21.402], [4.186, 8.511, 22.93], [7.688, 8.022, 17.688], [2.948, 4.188, 16.819], [5.925, 4.412, 22.498], [7.68, 8.511, 22.928], [5.93, 8.195, 21.107], [1.445, 6.903, 13.422], [0.591, 1.566, 19.195], [9.423, 5.671, 20.923], [2.586, 5.558, 18.781], [5.458, 6.493, 17.09], [9.433, 9.664, 22.5], [9.433, 8.193, 21.115], [3.057, 3.269, 14.227], [2.522, 1.619, 17.298], [7.494, 6.815, 19.261], [0.685, 8.508, 22.936], [9.298, 9.176, 17.021], [4.413, 2.702, 17.497], [2.401, 0.345, 18.854], [7.675, 1.827, 21.398], [5.933, 9.66, 22.499], [7.442, 7.743, 15.648], [5.874, 8.88, 17.582], [5.927, 0.418, 20.916], [7.671, 5.704, 22.876], [7.68, 7.078, 21.403], [4.176, 0.452, 22.872], [2.421, 2.939, 21.118], [9.428, 0.418, 20.912], [2.416, 5.667, 20.92], [0.968, 4.303, 18.802], [7.795, 9.579, 19.035], [4.156, 4.235, 18.986], [3.807, 0.607, 14.049], [0.674, 5.7, 22.881], [2.431, 9.661, 22.504], [5.766, 1.102, 17.299], [9.422, 2.946, 21.11], [0.251, 0.596, 12.909], [10.231, 7.322, 11.381], [5.12, 9.474, 12.485], [8.402, 4.441, 14.909], [10.027, 4.101, 14.249], [7.305, 5.162, 13.71], [0.887, 3.906, 15.573], [4.518, 8.536, 14.917], [4.257, 7.901, 17.79], [7.723, 4.339, 19.183], [6.281, 1.226, 15.726], [5.657, 7.133, 15.282], [7.745, 2.92, 17.721], [6.132, 3.77, 17.426], [8.956, 0.268, 10.171], [0.342, 7.736, 15.269], [10.162, 1.224, 16.731], [0.901, 9.057, 12.728], [7.836, 1.767, 15.953]]}, "structure_after_r2SCAN": {"cell_angstrom": [10.5, 10.5, 28.0], "elements": "Si O Si O O O O O O Si O O Si O O O Si O O O Si O O O Si O O O O O Si O Si Si Si Si Si Si O O O O O Si Si O O O Si O O Si O Si Si O O Si O Si O O O O Si O O O O O Si O O O O Hf O O O O Hf O O Hf O Hf Hf O O O O O Hf O Hf O Hf O Hf Hf Hf O Hf O Hf O Hf O Hf O O Hf O O Hf O Hf O O O O O O Hf Hf Hf Hf O O O O Hf O O O O O O O O O Hf O O Ga O O O Ga Ga O O Ga O Be Ga Ga O Be O O O O", "tags": "1101011001111011100000001111101011110001110010010010100110011011100100011222211212221212111121121112121222112221121122111211122112222222111122121111111111111111111", "positions_angstrom": [[9.708, 1.382, 15.088], [6.689, 0.098, 14.415], [9.562, 9.841, 6.351], [9.812, 10.491, 14.205], [8.583, 8.67, 5.743], [2.972, 5.889, 14.456], [1.857, 1.452, 11.976], [3.155, 3.699, 7.907], [9.185, 4.072, 5.647], [4.319, 6.099, 11.062], [2.735, 0.717, 9.506], [0.761, 5.3, 12.911], [7.866, 8.322, 9.48], [2.905, 9.26, 7.639], [4.159, 9.169, 9.98], [6.249, 3.088, 10.096], [2.818, 9.642, 9.228], [1.441, 1.63, 7.342], [7.373, 2.01, 5.826], [2.531, 6.176, 7.356], [7.741, 3.559, 6.278], [5.068, 5.57, 7.636], [2.299, 7.861, 5.416], [6.284, 1.317, 8.098], [2.364, 1.911, 10.521], [1.341, 2.853, 9.659], [6.804, 9.277, 10.256], [3.699, 2.763, 10.702], [5.56, 2.459, 15.155], [8.574, 0.166, 7.368], [4.62, 2.117, 13.888], [7.752, 3.458, 7.933], [5.402, 8.771, 10.914], [7.202, 2.35, 9.027], [5.125, 3.234, 11.222], [9.084, 6.571, 11.45], [7.122, 0.737, 6.841], [2.515, 6.272, 5.739], [0.587, 4.054, 7.362], [10.08, 10.493, 11.213], [8.823, 7.448, 12.84], [3.525, 5.652, 9.726], [2.121, 0.061, 5.438], [1.067, 1.28, 5.773], [5.336, 9.872, 13.961], [4.037, 5.784, 5.262], [10.129, 0.573, 5.439], [1.504, 9.003, 9.924], [3.575, 5.255, 8.191], [0.416, 9.106, 6.863], [4.99, 4.773, 11.678], [7.108, 8.424, 6.442], [8.729, 5.058, 11.879], [5.492, 5.781, 6.076], [1.964, 9.177, 6.313], [8.095, 6.926, 10.227], [5.483, 2.357, 12.54], [1.657, 3.068, 8.078], [7.347, 8.009, 8.002], [2.877, 4.398, 14.959], [9.284, 9.156, 9.621], [6.373, 9.893, 6.283], [5.504, 7.162, 10.841], [3.229, 6.89, 11.93], [0.202, 8.887, 10.867], [0.985, 2.749, 5.064], [1.237, 5.369, 5.191], [8.351, 1.529, 9.772], [6.233, 7.219, 5.81], [6.572, 4.59, 5.75], [0.334, 4.105, 5.761], [10.346, 2.238, 13.834], [4.461, 9.555, 18.314], [3.058, 8.211, 20.77], [1.295, 3.277, 22.586], [4.806, 7.097, 21.057], [6.552, 5.69, 20.572], [3.111, 7.207, 17.052], [4.818, 1.554, 18.961], [8.311, 0.47, 22.522], [6.487, 10.502, 18.502], [4.802, 3.281, 22.584], [1.301, 0.468, 22.528], [4.8, 1.846, 21.059], [10.003, 3.633, 17.244], [1.306, 7.094, 21.064], [10.059, 5.258, 18.531], [8.298, 3.28, 22.582], [8.43, 1.546, 18.686], [10.011, 6.63, 17.08], [1.307, 6.831, 18.898], [6.238, 5.924, 13.777], [10.049, 4.43, 22.159], [1.46, 9.591, 18.162], [6.534, 5.346, 18.471], [3.045, 0.434, 20.574], [10.089, 0.21, 18.292], [4.845, 6.843, 18.976], [1.401, 2.906, 17.127], [3.048, 4.429, 22.159], [1.15, 7.872, 17.074], [6.55, 2.962, 20.764], [9.657, 8.485, 14.321], [4.799, 5.721, 22.525], [1.296, 1.844, 21.057], [4.813, 8.529, 22.586], [8.344, 8.047, 17.355], [3.421, 4.226, 16.523], [6.552, 4.431, 22.153], [8.306, 8.53, 22.583], [6.557, 8.214, 20.762], [1.77, 6.883, 13.171], [1.195, 1.594, 18.873], [10.05, 5.69, 20.578], [3.171, 5.613, 18.429], [6.104, 6.511, 16.778], [10.06, 9.682, 22.155], [10.06, 8.212, 20.77], [3.414, 3.207, 14.004], [3.087, 1.66, 16.977], [8.173, 6.8, 18.918], [1.311, 8.527, 22.591], [9.943, 9.193, 16.704], [4.953, 2.754, 17.191], [3.023, 0.37, 18.512], [8.302, 1.846, 21.053], [6.559, 9.679, 22.154], [8.039, 7.86, 15.313], [6.533, 8.89, 17.332], [6.554, 0.437, 20.572], [8.298, 5.722, 22.531], [8.306, 7.097, 21.058], [4.803, 0.47, 22.527], [3.048, 2.958, 20.774], [10.055, 0.437, 20.567], [3.043, 5.686, 20.576], [1.532, 4.359, 18.5], [8.456, 9.577, 18.727], [4.732, 4.292, 18.649], [4.154, 0.546, 14.01], [1.3, 5.719, 22.536], [3.058, 9.679, 22.159], [6.265, 1.12, 16.961], [10.049, 2.964, 20.765], [0.46, 0.604, 12.685], [10.52, 7.21, 10.979], [5.335, 9.325, 12.425], [8.883, 4.597, 14.717], [10.449, 4.122, 13.989], [7.811, 5.229, 13.449], [1.32, 3.938, 15.305], [5.037, 8.565, 14.945], [4.867, 7.961, 17.378], [8.292, 4.333, 18.886], [6.748, 1.288, 15.417], [6.281, 7.186, 15.01], [8.293, 2.942, 17.424], [6.689, 3.791, 17.118], [9.057, 0.269, 10.065], [0.892, 7.72, 14.969], [10.668, 1.263, 16.427], [0.738, 8.922, 12.587], [8.292, 1.836, 15.691]]}, "run_times": ["melt and quench of 2 cells with the learned potential PET-MAD, 64 runs (163 atoms): 2,956 to 6,486 s each on 4 vCPUs (AMD EPYC).", "r²SCAN relaxation, 128 runs (163 atoms): 114 to 1,093 s each on 16 vCPUs (AMD EPYC, Intel Xeon).", "HSE06 single point, 4 runs (163 atoms): 380 to 1,127 s each on 16 vCPUs (AMD EPYC, Intel Xeon)."]}